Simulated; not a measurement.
{"formula": "K2NaCa2TiSi7O19(OH)", "space_group": "P-1", "property": "spin–orbit splittings at the band edges", "method": {"name": "r²SCAN with spin–orbit coupling", "program": "dft", "known_error": "In our tests on 11 semiconductors with no atom heavier than tellurium, r²SCAN's split-off energies were typically 5% under the measured ones (in Carrier and Wei, arXiv:cond-mat/0403409), while its gaps are usually too narrow, and its spin splittings have had only one test against measurement (Sakano et al., arXiv:1205.3005)."}, "notes": ["The bands, and so the gap, were made self-consistent with spin–orbit coupling, with no atom moved.", "The crystal has an inversion, which with time reversal keeps every level twofold, so no band's spins are split.", "Coordinates of k are in the reciprocal axes of the conventional cell.", "The remaining notes are on the crystal's structure and ground state.", "In a wide-gap oxide of Ti, V, Nb, Ta, Mo or W, the gap in r²SCAN is typically 0 to 15% below the measured edge of absorption, by our tests."], "values": {"r²SCAN_gap_without_the_coupling_eV": 4.02, "r²SCAN_gap_with_the_coupling_eV": 4.02, "valence_top_at": "zone-boundary point k = (0.5, −0.5, 0.5)", "conduction_bottom_at": "zone-boundary point k = (0.5, 0, −0.5)", "valence_spin_splitting_meV": 0, "valence_spin_splitting_coefficient_α_eV_Å": 0, "conduction_spin_splitting_meV": 0, "conduction_spin_splitting_coefficient_α_eV_Å": 0}, "structure": {"cell": {"a": 7.067, "b": 10.408, "c": 12.172, "alpha": 92.67, "beta": 90.61, "gamma": 99.13}, "sites": [["K", "2i", 0.218, 0.3361, 0.0982], ["K", "2i", 0.2733, 0.5513, 0.6514], ["Na", "2i", 0.3893, 0.0219, 0.8909], ["Ca", "2i", 0.0886, 0.8795, 0.4069], ["Ca", "2i", 0.4096, 0.1247, 0.5799], ["Ti", "2i", 0.1022, 0.9863, 0.0999], ["H", "2i", 0.2993, 0.7409, 0.8284], ["Si", "2i", 0.0039, 0.3163, 0.8181], ["Si", "2i", 0.1259, 0.8695, 0.6916], ["Si", "2i", 0.1965, 0.3159, 0.4156], ["Si", "2i", 0.2659, 0.6029, 0.3508], ["Si", "2i", 0.2805, 0.7244, 0.0094], ["Si", "2i", 0.4239, 0.1284, 0.2992], ["Si", "2i", 0.4323, 0.31, 0.8137], ["O", "2i", 0.0039, 0.7242, 0.656], ["O", "2i", 0.0503, 0.9194, 0.8067], ["O", "2i", 0.0585, 0.8349, 0.2144], ["O", "2i", 0.068, 0.5933, 0.2766], ["O", "2i", 0.0895, 0.6439, 0.0651], ["O", "2i", 0.1181, 0.0986, 0.986], ["O", "2i", 0.126, 0.9659, 0.5932], ["O", "2i", 0.1876, 0.2574, 0.5336], ["O", "2i", 0.2324, 0.368, 0.8307], ["O", "2i", 0.239, 0.475, 0.4256], ["O", "2i", 0.27, 0.6725, 0.8805], ["O", "2i", 0.2894, 0.8785, 0.0271], ["O", "2i", 0.3046, 0.7317, 0.4276], ["O", "2i", 0.3348, 0.0826, 0.1799], ["O", "2i", 0.3419, 0.836, 0.7172], ["O", "2i", 0.3672, 0.2721, 0.3381], ["O", "2i", 0.3778, 0.0299, 0.3962], ["O", "2i", 0.4093, 0.1678, 0.7613], ["O", "2i", 0.4379, 0.5836, 0.2641], ["O", "2i", 0.4679, 0.6737, 0.0627]], "relaxed_in": "r²SCAN", "starting_structure": "a measured one from the Crystallography Open Database"}, "ground_state": {"method": "r²SCAN", "program": "dft", "energy_above_hull_meV_per_atom": 0, "magnetic_order": "none"}, "notes_on_the_results": {"notes": ["Without the coupling, neither edge is a threefold level that lies clear of the other bands, so no split-off energy is given."]}, "run_times": {"this_property": ["r²SCAN+SOC single point with band energies (68 atoms, 12 k-points, with a search for the band edges over many further k-points): 75 s on 16 vCPUs (Intel Xeon)."]}}